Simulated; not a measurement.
{"formula": "Cu2ZnGeS4", "space_group": "I-42m", "property": "Bader charges", "method": {"name": "r²SCAN, with Bader's analysis of the density", "program": "our DFT code", "known_error": "In our tests on over 100 crystals, our DFT code's and VASP's mean charges of an element differed by 0.01 e in the median, and by about 0.3 e at most, in perchlorates, where our DFT code's match a calculation with all the electrons."}, "notes": ["A Bader charge is not an oxidation state: in a salt it's usually smaller, and in an alloy it also counts how the atoms share the space.", "Our own script averages the atoms' charges, and gives any maximum of the density on a bond between two like atoms of a non-metal or metalloid to those atoms.", "The remaining notes are on the crystal's structure and ground state.", "r²SCAN puts Cu's and Ag's filled d levels too high, so such a compound's gap is typically 0.6 to 1.1 eV too narrow, and can close."], "structure": {"cell": {"a": 5.28, "c": 10.626}, "sites": [["Cu", "4d", 0, 0.5, 0.25], ["Zn", "2a", 0, 0, 0], ["Ge", "2b", 0, 0, 0.5], ["S", "8i", 0.2422, 0.2422, 0.373]], "relaxed_in": "r²SCAN", "starting_structure": "a calculated one from the Materials Project"}, "values": {"mean_charges_e": {"Cu": 0.54, "Zn": 0.96, "Ge": 1.36, "S": -0.85}, "mean_basin_volumes_Å3": {"Cu": 13.6, "Zn": 13.1, "Ge": 13.3, "S": 23.6}}, "ground_state": {"method": "r²SCAN", "program": "our DFT code", "energy_above_hull_meV_per_atom": 0, "magnetic_order": "none"}, "run_times": {"this_property": ["Our DFT code, r²SCAN single point with Bader charges (8 atoms, 245 k-points): 9 s on 4 vCPUs (AMD EPYC)."]}}